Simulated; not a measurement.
{"formula": "CuNiGe2O6", "space_group": "C2/c", "property": "relaxed structure and formation energy", "method": {"name": "r²SCAN+U (U = 2.4 eV on Ni)", "program": "dft", "known_error": "On oxides and halides with a U in our tests, it missed measured formation enthalpies by 0.03 eV per atom and volumes by 1% on average. Its competing phases and elements may have used any of our builds. Put on one zero, their energies agreed within 0.13 meV per atom in nine of ten, but about one magnetic run in fifty ended in another state."}, "notes": ["A learned potential took the relaxation's first steps, and DFT finished it. No distortion of lower symmetry was looked for, except any that an order of spins or orbitals brings, so the crystal may be unstable against one.", "The hull is built from a list of measured and predicted phases of these elements, in the same method. Most of those were relaxed by a learned potential and then loosely by DFT, which in a few left the potential's cell as it was.", "The energies of the metals with a U, and of O₂, F₂ and Cl₂, each have a shift that is fitted to measured formation enthalpies.", "A label such as O1 counts that element's sites, in the structure's order.", "The formation energy is relative to fcc Cu, Ni's fitted energy, diamond Ge and O₂'s fitted energy.", "Our list of phases has no other structure of this formula, so none was compared.", "r²SCAN binds monovalent Cu in oxides too weakly against divalent Cu and the metal, by about 0.1 eV for each Cu atom in our test against measurement. So it makes Cu₂O unstable against CuO and Cu, though the real one is stable.", "Its gap is called direct or indirect in the zone of the magnetic cell, which is twice as large as the crystal's primitive cell and folds its bands.", "r²SCAN+U can choose the wrong magnetic order, or give one to a crystal that really has none."], "caution": "Some of these results are doubtful; see the notes after them.", "values": {"formation_energy_eV_per_atom": -1.539, "energy_above_hull_meV_per_atom": 48, "band_gap_eV": 1.15, "gap_is_direct": false, "least_direct_gap_eV": 1.17, "density_g_per_cm3": 5.53, "volume_Å3_per_atom": 10.92, "magnetic_order": "antiferromagnetic", "kind_of_order_is_decided_in_this_method": true, "net_moment_μB_per_formula_unit": 0.0, "dimensions_of_bonding": 3, "is_polar": false, "nearest_neighbours_Å": {"Ge–O": 1.73, "Cu–O": 1.92, "Ni–O": 2.04}, "neighbours": {"Cu": "6 O (2 at 1.92, 2 at 2.13 and 2 at 2.34 Å) [CuO₆ octahedron, uneven bonds, angles 82 to 101°]", "Ni": "6 O (2 at 2.04, 2 at 2.07 and 2 at 2.12 Å) [NiO₆ octahedron, angles 83 to 97°]", "Ge": "4 O (1 at 1.73, 1 at 1.74 and 2 at 1.79 Å) [GeO₄ tetrahedron, angles 105 to 119°]", "O1": "1 Ge at 1.73 Å, 1 Cu at 1.92 Å and 1 Ni at 2.07 Å", "O2": "1 Ge at 1.74 Å, 2 Ni at 2.04 and 2.12 Å and 1 Cu at 2.13 Å", "O3": "2 Ge at 1.79 Å (118° apart) and 1 Cu at 2.34 Å"}, "shortest_distances_of_other_pairs_Å": {"Cu–Ni": 3.02, "Ni–Ni": 3.04, "Ge–Ge": 3.07, "Cu–Ge": 3.18, "Ni–Ge": 3.35}, "lowest_mixture_of_other_formulas": [{"formula": "GeO2", "space_group": "P4_2/mnm", "share_of_atoms": 0.45, "formation_energy_eV_per_atom": -1.917, "structure_is_from": "the Materials Project"}, {"formula": "Ni2GeO4", "space_group": "Fd-3m", "share_of_atoms": 0.35, "formation_energy_eV_per_atom": -1.587, "structure_is_from": "the Materials Project"}, {"formula": "CuO", "space_group": "C2/c", "share_of_atoms": 0.2, "formation_energy_eV_per_atom": -0.845, "structure_is_from": "the Materials Project"}], "energy_above_that_mixture_meV_per_atom": 48}, "structure": {"cell": {"a": 9.73, "b": 8.973, "c": 5.149, "beta": 103.64}, "sites": [["Cu", "4e", 0, 0.2335, 0.25], ["Ni", "4e", 0, 0.5902, 0.25], ["Ge", "8f", 0.1989, 0.0934, 0.7735], ["O", "8f", 0.1155, 0.248, 0.6068], ["O", "8f", 0.1168, 0.4128, 0.1344], ["O", "8f", 0.1389, 0.0674, 0.073]], "relaxed_in": "r²SCAN+U (U = 2.4 eV on Ni)", "before_relaxation": {"source": "a calculated one from the Alexandria database", "space_group": "C2/c", "cell": {"a": 9.881, "b": 9.098, "c": 5.239, "beta": 104.74}, "sites": [["Cu", "4e", 0, 0.236, 0.25], ["Ni", "4e", 0, 0.5909, 0.25], ["Ge", "8f", 0.1993, 0.0929, 0.7671], ["O", "8f", 0.1164, 0.2499, 0.6069], ["O", "8f", 0.1159, 0.4136, 0.1352], ["O", "8f", 0.1391, 0.0656, 0.0616]]}}, "notes_on_the_results": {"notes": ["Through its 6 O, Cu shares edges with 3 Ni, and corners with 8 Ge. Through its 6 O, Ni shares edges with 3 Cu and 2 Ni, and corners with 6 Ge. Through its 4 O, Ge shares corners with 4 Cu, 3 Ni and 2 Ge (Ge–O–Ge 118°).", "Occupations of the d shells' natural orbitals, out of 1 for each spin, with U = 2.4 eV on Ni: Ni, majority 1.00 × 3, 0.99 × 2 and minority 1.00 × 3, 0.14, 0.12.", "The crystal has moments on Cu, which has no U, and in our tests on such compounds the gap in r²SCAN+U was typically a third of HSE06's."]}, "run_times": {"relaxation_and_ground_state": ["The learned potential PET-OMat, first guess at the structure, which DFT may not use (20 atoms): 12 s on 4 vCPUs (AMD EPYC).", "r²SCAN+U single point, 8 runs (20 atoms): from 17 s (60 k-points, light settings) to 84 s (60 k-points, spin-polarised, light settings) on 4 vCPUs (Intel Xeon), summing to 6.1 min.", "r²SCAN+U single point, 20 runs (spin-polarised): from 11 s (20 atoms, 64 k-points, light settings) to 36 s (40 atoms, 32 k-points, light settings) on 16 vCPUs, summing to 7.8 min.", "r²SCAN+U relaxation (20 atoms, 90 k-points, spin-polarised, 6 steps): 20 s on 16 vCPUs (Intel Xeon).", "r²SCAN+U single point with band energies, 2 runs (40 atoms, 90 k-points, spin-polarised): 29 s (bands at 16 k-points) and 48 s (bands at 67 k-points) on 16 vCPUs (AMD EPYC).", "Together these used 2.9 vCPU-hours."]}}